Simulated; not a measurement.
{"formula": "RbCuCl4", "space_group": "C2/c", "property": "relaxed structure and formation energy", "method": {"name": "r²SCAN+rVV10", "program": "dft"}, "notes": ["A learned potential took the relaxation's first steps, and DFT finished it. No distortion of lower symmetry was looked for, except any that an order of spins or orbitals brings, so the crystal may be unstable against one.", "The hull is built from a list of measured and predicted phases of these elements, in the same method. Most of those were relaxed by a learned potential and then loosely by DFT, which in a few left the potential's cell as it was.", "In our tests the cohesive energies of 22 transition metals missed by 0.4 eV per atom on average, and a compound carries its elements' errors in proportion.", "A label such as Cl1 counts that element's sites, in the structure's order.", "The formation energy is relative to bcc Rb, fcc Cu and Cl₂ molecules."], "caution": "Some of these results are doubtful; see the notes after them.", "values": {"formation_energy_eV_per_atom": -1.216, "energy_above_hull_meV_per_atom": 28, "cohesive_energy_eV_per_atom": 2.92, "band_gap_eV": 0.88, "gap_is_direct": false, "least_direct_gap_eV": 0.92, "density_g_per_cm3": 3.15, "volume_Å3_per_atom": 25.55, "magnetic_order": "none", "dimensions_of_bonding": 3, "is_polar": false, "nearest_neighbours_Å": {"Cu–Cl": 2.16, "Rb–Cl": 3.33}, "neighbours": {"Rb": "10 Cl at 3.33 to 3.54 Å", "Cu": "6 Cl (2 at 2.16, 2 at 2.18 and 2 at 3.13 Å) [CuCl₄ square]", "Cl1": "1 Cu at 2.16 Å and 3 Rb (1 at 3.33, 1 at 3.35 and 1 at 3.45 Å)", "Cl2": "2 Cu at 2.18 and 3.13 Å and 2 Rb at 3.33 and 3.54 Å"}, "lowest_mixture_of_other_formulas": [{"formula": "RbCuCl3", "space_group": "I4/mcm", "share_of_atoms": 0.833, "formation_energy_eV_per_atom": -1.451, "structure_is_from": "the Materials Project"}, {"formula": "Cl2", "space_group": "Cmce", "share_of_atoms": 0.167, "formation_energy_eV_per_atom": -0.207, "structure_is_from": "the Materials Project"}], "energy_above_that_mixture_meV_per_atom": 28}, "structure": {"cell": {"a": 13.415, "b": 5.994, "c": 7.861, "beta": 104.06}, "sites": [["Rb", "4e", 0, 0.1516, 0.25], ["Cu", "4c", 0.25, 0.25, 0], ["Cl", "8f", 0.0916, 0.3583, 0.9253], ["Cl", "8f", 0.2026, 0.0444, 0.623]], "relaxed_in": "r²SCAN+rVV10", "before_relaxation": {"source": "a calculated one, made by putting other elements into a structure from the Materials Project or the Crystallography Open Database and relaxing it with the learned potential PET-OMat", "space_group": "C2/c", "cell": {"a": 12.495, "b": 5.898, "c": 10.024, "beta": 102}, "sites": [["Rb", "4e", 0, 0.2382, 0.25], ["Cu", "4c", 0.25, 0.25, 0], ["Cl", "8f", 0.0729, 0.2616, 0.9327], ["Cl", "8f", 0.2333, 0.0186, 0.6446]]}}, "notes_on_the_results": {"notes": ["The crystal's relaxation moved far from the starting structure.", "Through its 6 Cl, Cu shares corners with 4 Cu (Cu–Cl–Cu 136°). That count leaves out Rb.", "Another structure of this formula, one built by analogy with a form of RbAuCl₄, in space group C2/c too but with its atoms arranged differently, lies 8 meV per atom above the crystal.", "No lower state came from starting with parallel or opposed spins.", "The band gap is indirect, from the zone-boundary point k = (0.5, 0.5, −0.5) to a point near k = (0, 0.48, 0). The least direct gap lies at a point near k = (0.22, 0.34, −0.26). Here k is in the reciprocal axes of the conventional cell.", "At its size, the gap in r²SCAN+rVV10 is typically 20 to 40% too narrow, by our tests, and can be under half the real one."], "on_the_method": {"known_error": "On compounds with a large volume per atom in our tests, it missed measured formation enthalpies by 0.06 eV per atom and volumes by 1.7% on average. Its competing phases and elements may have used any of our builds. Put on one zero, their energies agreed within 0.13 meV per atom in nine of ten, but about one magnetic run in fifty ended in another state."}}, "run_times": {"relaxation_and_ground_state": ["The learned potential PET-MAD, first guess at the structure, which DFT may not use (12 atoms): 10 s on 4 vCPUs (Intel Xeon).", "r²SCAN+rVV10 single point, 2 runs (12 atoms): 10 s (48 k-points, light settings) and 32 s (30 k-points, spin-polarised) on 4 vCPUs (Intel Xeon).", "r²SCAN+rVV10 single point, 3 runs (12 atoms): from 8 s (48 k-points, spin-polarised, light settings) to 16 s (162 k-points) on 16 vCPUs (Intel Xeon), summing to 36 s.", "r²SCAN+rVV10 relaxation, 2 runs (12 atoms): 5 s (72 k-points, 2 steps) and 12 s (64 k-points, 10 steps) on 16 vCPUs (AMD EPYC).", "r²SCAN+rVV10 single point with band energies, 3 runs (12 atoms, 100 k-points): from 6 s (bands at 61 k-points) to 29 s (bands at 139 k-points) on 16 vCPUs, summing to 48 s.", "Together these used 30 vCPU-minutes."]}}